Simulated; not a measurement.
{"formula": "Zn2(BO3)(OH)·H2O", "space_group": "P1", "property": "band gap", "method": {"name": "HSE06, without phonons or spin–orbit coupling, but for the values that name the coupling", "program": "dft", "known_error": "In our tests on crystals other than halides to which it gave 4 to 6 eV, HSE06 missed 14 measured band gaps by 0.4 eV on average, nearly always too narrow, and 28 edges of absorption by as much, either way."}, "notes": ["HSE06's band edges were sought on its k-mesh, at points where the ground state's bands lie at or near their edges, and where its own levels pointed to a narrower gap. So a place that symmetry doesn't fix is usually taken from those bands, and is only rough.", "Coordinates of k are in the reciprocal axes of the conventional cell."], "values": {"band_gap_eV": 5.19, "gap_type": "indirect", "valence_top_at": "near k = (−0.64, 0.3, 0.02)", "conduction_bottom_at": "Γ", "least_direct_gap_eV": 5.55, "least_direct_gap_at": "Γ", "band_gap_with_spin_orbit_eV": 5.19}, "structure": {"cell": {"a": 4.871, "b": 4.969, "c": 5.8, "alpha": 88.73, "beta": 91.39, "gamma": 119.29}, "sites": [["Zn", "1a", 0, 0, 0], ["Zn", "1a", 0.3373, 0.6764, 0.7588], ["H", "1a", 0.0941, 0.8521, 0.3907], ["H", "1a", 0.267, 0.5096, 0.3656], ["H", "1a", 0.7525, 0.8545, 0.388], ["B", "1a", 0.6658, 0.3424, 0.8916], ["O", "1a", 0.3686, 0.7141, 0.4304], ["O", "1a", 0.3891, 0.3494, 0.9089], ["O", "1a", 0.6633, 0.0664, 0.8871], ["O", "1a", 0.9423, 0.6166, 0.879], ["O", "1a", 0.9806, 0.9649, 0.3415]], "relaxed_in": "r²SCAN+rVV10", "starting_structure": "a calculated one from the Open Quantum Materials Database"}, "ground_state": {"method": "r²SCAN+rVV10", "program": "dft", "energy_above_hull_meV_per_atom": 37, "band_gap_eV": 3.69, "magnetic_order": "none"}, "notes_on_the_results": {"notes": ["Spin–orbit coupling doesn't change the gap in r²SCAN on this structure, and so is taken not to change HSE06's."]}, "run_times": {"this_property": ["HSE06 single point with band energies (11 atoms, 48 k-points, bands at 5 k-points): 14 s on 16 vCPUs (Intel Xeon).", "r²SCAN single point (11 atoms, 80 k-points): 12 s on 4 vCPUs (Intel Xeon).", "r²SCAN single point (11 atoms, 336 k-points): 15 s on 16 vCPUs (Intel Xeon).", "r²SCAN single point with band energies (11 atoms, 80 k-points, bands at 302 k-points): 5 s on 16 vCPUs (AMD EPYC).", "r²SCAN single point with band energies (11 atoms, 80 k-points, bands at 22 k-points): 20 s on 4 vCPUs (Intel Xeon).", "r²SCAN+SOC single point with band energies (11 atoms, 80 k-points, with a search for the band edges over many further k-points): 25 s on 16 vCPUs (Intel Xeon).", "Together these used 18 vCPU-minutes.", "Of these, the runs added for a study of the band edges with spin–orbit coupling (methods run: r²SCAN, r²SCAN+SOC) used 14 vCPU-minutes.", "A calculation may also rest on runs that weren't added for it."]}}